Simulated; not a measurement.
{"formula": "Ca3Ga2P4", "space_group": "C2/c", "property": "point defect", "of": {"defect": "Ca on Ga's site"}, "method": {"name": "HSE06 supercell at one k-point, with the atoms held where r²SCAN left them after a search in PBEsol, and corrected for its size", "program": "VASP 6.6.1, with our DFT code for the band gap and the permittivities, and pydefect 0.10.1 for the correction", "known_error": "This sort of defect wasn't checked systematically, but donors' levels deeper than 0.1 eV were 0.3 eV from measured ones on average, and anion vacancies' 0.5 eV."}, "notes": ["Charges from +1 to −1 were calculated, in a supercell of 54 atoms whose images lie 9.9 Å apart. There, at one mean-value k-point, away from Γ, VASP relaxed eight defect structures with PBEsol, and then, with r²SCAN, the best at each charge that the defect held. A relaxation stops, often at its first step in the second functional, once it is predicted to gain under 4 meV more in the first or 8 meV in the second, and that gain is counted. One that runs out of steps may have up to 50 meV left. The size correction (after Kumagai and Oba) uses a static permittivity of 15 to 24 by axis.", "Only the nearest neighbours are listed, so longer bonds may be left out.", "A shallow level's depth isn't the hybrid's own, since the model takes its mass and permittivity from the study in r²SCAN.", "The remaining notes are on the crystal's structure and ground state.", "The gap in r²SCAN is typically 20 to 30% too narrow, by our tests."], "caution": "Some of these results are doubtful; see the notes after them.", "values": {"host_band_gap_eV": 1.69, "stable_charges": [0, -1], "transition_levels": [{"charges": "0/-1", "above_valence_band_eV": 0.01, "below_conduction_band_eV": 1.67, "kind": "shallow acceptor"}]}, "structure": {"cell": {"a": 12.619, "b": 9.851, "c": 6.454, "beta": 91.02}, "sites": [["Ca", "4e", 0, 0.1004, 0.25], ["Ca", "8f", 0.1215, 0.3728, 0.9759], ["Ga", "8f", 0.2026, 0.1213, 0.5918], ["P", "8f", 0.1141, 0.3279, 0.4785], ["P", "8f", 0.1539, 0.088, 0.9382]], "relaxed_in": "r²SCAN", "starting_structure": "a calculated one from the Materials Project"}, "ground_state": {"method": "r²SCAN", "program": "our DFT code", "energy_above_hull_meV_per_atom": 0, "magnetic_order": "none"}, "notes_on_the_results": {"notes": ["VASP then ran HSE06 on two of the defect's structures and on the perfect cell, with the atoms held. Those are the states that were stable in r²SCAN or might become so, and the hybrid hasn't tested any other charge. The valence-band top is the perfect cell's highest level, moved by r²SCAN's step from its k-point to the true top, and the gap of 1.7 eV is HSE06's by our DFT code.", "As the Fermi level rises through the gap, the defect's charge goes from 0 to −1. (0/−1) is shallow: no deeper state of its hole was found, and a hydrogen-like model with a calculated band mass of 0.35 free-electron masses binds it by roughly 0.014 eV. No positive state was found to be stable in the gap.", "Counting from the valence-band top, the study from r²SCAN's energies, in the same gap, has (0/−1) shallow, about 0.014 eV from the valence-band top by a hydrogen-like model.", "At a charge of −1, it has 4 P at 2.66 to 2.69 Å and 1 Ga at 2.95 Å, where Ga had 4 P at 2.35 to 2.43 Å and 1 Ga at 3.05 Å.", "In HSE06 some of the charge is in a band at a charge of 0, so that state is left out.", "These further numbers aren't settled. A state at a charge of 0 isn't counted, since some of the charge is in a band. If it is counted, then by HSE06's own states, at 0 and −1, (0/−1) lies 0.25 eV inside the valence band. The energy of so spread a hole depends on the cell. At its one k-point, the perfect crystal's highest filled level lies 0.47 eV below the valence-band top, and the hole gains up to 0.11 eV by exchange with itself."]}, "run_times": {"this_property": ["Our DFT code, r²SCAN single point (18 atoms, 24 k-points): 9 s on 4 vCPUs (AMD EPYC).", "Our DFT code, HSE06 single point with band energies (18 atoms, 50 k-points, bands at 3 k-points): 3.1 min on 32 vCPUs (AMD EPYC).", "Our DFT code, r²SCAN single point with band energies (18 atoms, 50 k-points, bands at 4 k-points): 15 s on 4 vCPUs (AMD EPYC).", "Our DFT code, r²SCAN DFPT Γ-point phonons, permittivity and Born charges with their ground state (18 atoms, 72 k-points, further k-points of its own for the field's response): 3.2 min on 16 vCPUs (AMD EPYC).", "pydefect, finite-size charge corrections, 11 runs: 2 to 3 s each on 4 vCPUs, summing to 25 s.", "Its runs, timed or not, include those on the perfect crystal, and the semilocal search for the defect's structures."]}}